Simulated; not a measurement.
{"formula": "CsBePO4", "space_group": "Pnma", "property": "refractive index and optical absorption", "method": {"name": "r²SCAN by independent particles, moved to HSE06's gap, without excitons, local fields, phonons or spin–orbit coupling", "program": "dft", "known_error": "In our tests on 54 crystals with direct gaps over 1.2 eV, it missed the refractive index measured below the gap by 3% on average, while Abbe numbers were about a quarter too high, and absorption near the edge was often only half the measured."}, "notes": ["The onsets share the error of HSE06's gap. In our tests on 19 crystals other than halides to which it gave over 6 eV, HSE06 missed the measured gap, mostly an edge of absorption, by 0.65 eV on average, and was usually too narrow.", "The remaining notes are on the crystal's structure and ground state.", "The gap in r²SCAN is typically 20 to 30% too narrow, by our tests."], "values": {"refractive_index_at_long_wavelengths": 1.61, "electronic_permittivity": 2.6, "refractive_index_at_589_nm": 1.62, "refractive_index_at_589_nm_by_polarisation": {"along a": 1.63, "along b": 1.62, "along c": 1.62}, "birefringence_at_long_wavelengths": 0.009, "birefringence_at_589_nm": 0.009, "abbe_number": 82, "onset_of_direct_absorption_at_1_per_μm_eV": 8.31, "onset_above_band_gap_eV": 1.19, "onset_of_direct_absorption_at_10_per_μm_eV": 8.75, "direct_absorption_at_589_nm_per_μm": 0, "efficiency_of_an_ideal_solar_cell_0.5_μm_thick_by_direct_absorption_percent": 0.0}, "structure": {"cell": {"a": 8.682, "b": 5.152, "c": 8.885}, "sites": [["Cs", "4c", 0.0069, 0.25, 0.1992], ["Be", "4c", 0.3243, 0.25, 0.911], ["P", "4c", 0.1841, 0.25, 0.583], ["O", "4c", 0.0093, 0.25, 0.5972], ["O", "4c", 0.2572, 0.25, 0.7394], ["O", "8d", 0.2394, 0.0077, 0.4973]], "relaxed_in": "r²SCAN", "starting_structure": "a measured one from the Crystallography Open Database"}, "ground_state": {"method": "r²SCAN", "program": "dft", "energy_above_hull_meV_per_atom": 0, "magnetic_order": "none"}, "notes_on_the_results": {"notes": ["Every transition is moved up by 1.06 eV, which makes the least direct gap 7.12 eV, as in HSE06. That is also its band gap.", "The transition across r²SCAN's least direct gap, at Γ, is forbidden or nearly so: its Kane energy 2|p|²/m is under 0.01 eV. The first transition at that point whose mean Kane energy is 1 eV or more lies 1.72 eV higher.", "Direct absorption that is under 1 per μm, but can still matter in a thick piece, begins at the least direct gap of 7.12 eV.", "Some polarisation reaches 1 per μm at 8.27 eV, and at 8.42 eV all of them do, a spread of 0.16 eV. By axis, it is first reached at 8.42 eV along a, 8.28 eV along b and 8.27 eV along c.", "Up to 14 eV, the mean ε₂, smoothed, has a peak of 3.2 at 11.6 eV."]}, "run_times": {"this_property": ["HSE06 single point (28 atoms, 16 k-points): 17 s on 16 vCPUs (AMD EPYC).", "r²SCAN single point with independent-particle optics, 2 runs (28 atoms, 54 k-points): 33 s (1 k-point for the optics, 58 empty bands) and 10 min (91 empty bands) on 4 vCPUs (AMD EPYC).", "Together these used 48 vCPU-minutes."]}}